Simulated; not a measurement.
{"formula": "Sr3V5S11", "space_group": "C2/c", "property": "electric field gradients and quadrupole couplings", "method": {"name": "r²SCAN", "program": "dft", "known_error": "In our tests on 74 crystals, none a known magnet or with a U, 83 quadrupole couplings lay typically 10% from the measured ones, but small ones can be far off, and in four salts with nearly degenerate d orbitals Fe's Mössbauer splittings were mostly 1.6 to 3 times too large."}, "notes": ["The gradients are for atoms at rest. Vzz is the tensor's principal value of largest size. A coupling is the size of eQVzz/h, for the isotope's tabulated quadrupole moment Q (Stone, IAEA, INDC(NDS)-0833, 2021). A site's number counts its element's sites in the structure's order.", "The gradients are those of the magnetic state, whose order, uneven filling of the orbitals or slight distortion can give a site a gradient or an asymmetry that the structure's symmetry forbids. Where it makes a site's atoms differ, the largest is given. An NQR line leaves out the hyperfine field of that order, which would split it.", "The remaining notes are on the crystal's structure and ground state.", "r²SCAN can choose the wrong magnetic order, or give one to a crystal that really has none."], "caution": "Some of these results are doubtful; see the notes after them.", "structure": {"cell": {"a": 8.781, "b": 15.406, "c": 23.147, "beta": 99.35}, "sites": [["Sr", "8f", 0.0715, 0.1808, 0.6779], ["Sr", "8f", 0.1698, 0.4803, 0.678], ["Sr", "8f", 0.1702, 0.1264, 0.1783], ["V", "4c", 0.25, 0.25, 0], ["V", "4e", 0, 0.3204, 0.25], ["V", "8f", 0.0311, 0.0984, 0.4983], ["V", "8f", 0.0524, 0.3239, 0.3742], ["V", "8f", 0.1017, 0.3292, 0.5076], ["V", "8f", 0.1859, 0.4457, 0.9973], ["S", "4e", 0, 0.6534, 0.25], ["S", "4e", 0, 0.9902, 0.25], ["S", "8f", 0.0105, 0.4424, 0.4424], ["S", "8f", 0.0546, 0.2266, 0.058], ["S", "8f", 0.0803, 0.3402, 0.9289], ["S", "8f", 0.1357, 0.0128, 0.0649], ["S", "8f", 0.1358, 0.2121, 0.3136], ["S", "8f", 0.14, 0.4295, 0.3126], ["S", "8f", 0.1483, 0.1342, 0.9372], ["S", "8f", 0.1961, 0.3238, 0.1856], ["S", "8f", 0.2084, 0.1995, 0.5573], ["S", "8f", 0.2262, 0.0718, 0.4391]], "relaxed_in": "r²SCAN", "starting_structure": "a calculated one from the Alexandria database"}, "values": {"sites": {"Sr1": {"Vzz_1e21_V_per_m2": 3.71, "asymmetry": 0.31, "isotope": "87Sr", "quadrupole_coupling_size_MHz": 27.4, "highest_NQR_line_MHz": 4.53}, "Sr2": {"Vzz_1e21_V_per_m2": 2.95, "asymmetry": 0.26, "isotope": "87Sr", "quadrupole_coupling_size_MHz": 21.7, "highest_NQR_line_MHz": 3.6}, "Sr3": {"Vzz_1e21_V_per_m2": 3.49, "asymmetry": 0.19, "isotope": "87Sr", "quadrupole_coupling_size_MHz": 25.7, "highest_NQR_line_MHz": 4.27}, "V1": {"Vzz_1e21_V_per_m2": -4.75, "asymmetry": 0.97, "Vzz_axis": "at 80° to its shortest bond (to S)", "isotope": "51V", "quadrupole_coupling_size_MHz": 5.97, "highest_NQR_line_MHz": 1.15}, "V2": {"Vzz_1e21_V_per_m2": 5.85, "asymmetry": 0.3, "Vzz_axis": "at 49° to its shortest bond (to S)", "isotope": "51V", "quadrupole_coupling_size_MHz": 7.36, "highest_NQR_line_MHz": 1.56}, "V3": {"Vzz_1e21_V_per_m2": 2.1, "asymmetry": 0.72, "Vzz_axis": "towards a neighbouring S", "isotope": "51V", "quadrupole_coupling_size_MHz": 2.64, "highest_NQR_line_MHz": 0.535}, "V4": {"Vzz_1e21_V_per_m2": 2.24, "asymmetry": 0.32, "Vzz_axis": "at 51° to its shortest bond (to S)", "isotope": "51V", "quadrupole_coupling_size_MHz": 2.82, "highest_NQR_line_MHz": 0.597}, "V5": {"Vzz_1e21_V_per_m2": 4.53, "asymmetry": 0.79, "Vzz_axis": "towards a neighbouring S", "isotope": "51V", "quadrupole_coupling_size_MHz": 5.7, "highest_NQR_line_MHz": 1.14}, "V6": {"Vzz_1e21_V_per_m2": 2.6, "asymmetry": 0.84, "Vzz_axis": "at 65° to its shortest bond (to S)", "isotope": "51V", "quadrupole_coupling_size_MHz": 3.27, "highest_NQR_line_MHz": 0.647}, "S1": {"Vzz_1e21_V_per_m2": -0.7, "asymmetry": 0.97, "isotope": "33S", "quadrupole_coupling_size_MHz": 1.18, "highest_NQR_line_MHz": 0.675}, "S2": {"Vzz_1e21_V_per_m2": -0.64, "asymmetry": 0.63, "isotope": "33S", "quadrupole_coupling_size_MHz": 1.08, "highest_NQR_line_MHz": 0.572}, "S3": {"Vzz_1e21_V_per_m2": 3.18, "asymmetry": 0.35, "isotope": "33S", "quadrupole_coupling_size_MHz": 5.33, "highest_NQR_line_MHz": 2.72}, "S4": {"Vzz_1e21_V_per_m2": 2.2, "asymmetry": 0.36, "isotope": "33S", "quadrupole_coupling_size_MHz": 3.69, "highest_NQR_line_MHz": 1.88}, "S5": {"Vzz_1e21_V_per_m2": 2.67, "asymmetry": 0.74, "isotope": "33S", "quadrupole_coupling_size_MHz": 4.47, "highest_NQR_line_MHz": 2.43}, "S6": {"Vzz_1e21_V_per_m2": -2.38, "asymmetry": 0.36, "isotope": "33S", "quadrupole_coupling_size_MHz": 4.0, "highest_NQR_line_MHz": 2.04}, "S7": {"Vzz_1e21_V_per_m2": -4.52, "asymmetry": 0.04, "isotope": "33S", "quadrupole_coupling_size_MHz": 7.58, "highest_NQR_line_MHz": 3.79}, "S8": {"Vzz_1e21_V_per_m2": -3.9, "asymmetry": 0.31, "isotope": "33S", "quadrupole_coupling_size_MHz": 6.55, "highest_NQR_line_MHz": 3.33}, "S9": {"Vzz_1e21_V_per_m2": -2.99, "asymmetry": 0.29, "isotope": "33S", "quadrupole_coupling_size_MHz": 5.02, "highest_NQR_line_MHz": 2.55}, "S10": {"Vzz_1e21_V_per_m2": -5.86, "asymmetry": 0.19, "isotope": "33S", "quadrupole_coupling_size_MHz": 9.84, "highest_NQR_line_MHz": 4.95}, "S11": {"Vzz_1e21_V_per_m2": 2.42, "asymmetry": 0.62, "isotope": "33S", "quadrupole_coupling_size_MHz": 4.07, "highest_NQR_line_MHz": 2.16}, "S12": {"Vzz_1e21_V_per_m2": -2.46, "asymmetry": 0.46, "isotope": "33S", "quadrupole_coupling_size_MHz": 4.13, "highest_NQR_line_MHz": 2.14}}}, "ground_state": {"method": "r²SCAN", "program": "dft", "energy_above_hull_meV_per_atom": 34, "magnetic_order": "ferrimagnetic", "kind_of_order_is_decided_in_this_method": false}, "notes_on_the_results": {"notes": ["By Löwdin's projections, V1's d orbitals hold 3.76 electrons, and dxy + dx²−y² − (dxz + dyz)/2 − dz² is −0.51, with z along the axis of Vzz; V2's d orbitals hold 3.65 electrons, and dxy + dx²−y² − (dxz + dyz)/2 − dz² is +0.42, with z along the axis of Vzz; V5's d orbitals hold 3.70 electrons, and dxy + dx²−y² − (dxz + dyz)/2 − dz² is +0.27, with z along the axis of Vzz. These counts move charge from anions to cations, so they compare only between sites with like neighbours, and to about 0.03 electron. A positive imbalance makes Vzz more positive, but uneven p orbitals, which aren't counted, often outweigh it.", "Where the asymmetry is near 1, Vzz's sign and axis say little.", "The remaining notes are on the crystal's structure and ground state.", "The magnetic order is undecided, since the lowest states are too close to rank with confidence.", "A non-collinear magnetic order, of which none was calculated, is likely to be lower.", "Calculated moments can open a gap as narrow as this crystal's in one that is really a metal, as r²SCAN's do in TaSe₂, though a real gap may also be wider."]}, "run_times": {"this_property": ["r²SCAN single point with electric field gradients (76 atoms, 72 k-points, spin-polarised): 29 min on 16 vCPUs (Intel Xeon).", "r²SCAN single point (76 atoms, 72 k-points, spin-polarised): 33 min on 16 vCPUs (Intel Xeon).", "Together these used 17 vCPU-hours."]}}